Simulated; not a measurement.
{"formula": "CaCuAs", "space_group": "P6_3/mmc", "property": "point defect", "of": {"defect": "As vacancy"}, "method": {"name": "DD-RSH-CAM supercell at one k-point, with the atoms held where r²SCAN left them after a search in PBEsol, and corrected for its size", "program": "VASP 6.6.1, with our DFT code for the band gap and the permittivities, and pydefect 0.10.1 for the correction", "known_error": "Seven anion vacancies' levels were 0.2 eV from measured ones on average."}, "notes": ["Charges from +3 to +1 were calculated, in a supercell of 48 atoms whose images lie 10.7 Å apart. There, at one mean-value k-point, away from Γ, VASP relaxed six defect structures with PBEsol, and then, with r²SCAN, the best at each charge that the defect held. A relaxation stops, often at its first step in the second functional, once it is predicted to gain under 4 meV more in the first or 8 meV in the second, and that gain is counted. One that runs out of steps may have up to 50 meV left. The size correction (after Kumagai and Oba) uses a static permittivity of 20 to 22 by axis.", "A shallow level's depth isn't the hybrid's own, since the model takes its mass and permittivity from the study in r²SCAN."], "caution": "Some of these results are doubtful; see the notes after them.", "structure": {"cell": {"a": 4.158, "c": 7.945}, "sites": [["Ca", "2a", 0, 0, 0], ["Cu", "2c", "1/3", "2/3", 0.25], ["As", "2d", "1/3", "2/3", 0.75]], "relaxed_in": "r²SCAN", "starting_structure": "a calculated one from the Materials Project"}, "values": {"host_band_gap_eV": 0.62, "stable_charges": [1, 0], "further_charges_may_be_stable": true, "transition_levels": [{"charges": "+1/0", "above_valence_band_eV": 0.6, "below_conduction_band_eV": 0.02, "kind": "shallow donor"}]}, "ground_state": {"method": "r²SCAN", "program": "our DFT code", "energy_above_hull_meV_per_atom": 0, "magnetic_order": "none"}, "notes_on_the_results": {"notes": ["VASP then ran DD-RSH-CAM on one of the defect's structures and on the perfect cell, with the atoms held. Those are the states that were stable in r²SCAN or might become so, and the hybrid hasn't tested any other charge. The valence-band top is the perfect cell's highest level, moved by r²SCAN's step from its k-point to the true top, and the gap of 0.6 eV is DD-RSH-CAM's by our DFT code. DD-RSH-CAM's share of exact exchange falls from 100% at short range to 8% at long range, which is the inverse of the crystal's electronic permittivity, and is half way between at 0.4 Å. In our tests DD-RSH-CAM gives Cu₂O its measured gap, but makes those of CuCl, CuBr and CuI 0.5 to 0.8 eV too wide.", "As the Fermi level rises through the gap, the defect's charge goes from +1 to 0. (+1/0) is shallow: no supercell had that charge, and a hydrogen-like model with a calculated band mass of 0.73 free-electron masses binds it by roughly 0.023 eV. No negative state was found to be stable in the gap.", "Counting from the valence-band top, the study from r²SCAN's energies, in HSE06's gap of 0.5 eV, has (+1/0) shallow, about 0.023 eV from the conduction-band bottom by a hydrogen-like model.", "At a charge of +1, its 3 nearest Cu (at first 2.40 Å away) move by under 0.05 Å on average.", "No run was made at a charge of 0, so a deeper state there isn't ruled out. No run was made at a negative charge, since the search stops where PBEsol shows no level of the defect's own for more electrons, so such a state isn't ruled out.", "The remaining notes are on the crystal's structure and ground state.", "In r²SCAN, a gap as narrow as this crystal's is often half the real one, or less."]}, "run_times": {"this_property": ["Our DFT code, r²SCAN DFPT permittivity and Born charges with their ground state (6 atoms, 256 k-points, further k-points of its own for the field's response): 1.9 min on 4 vCPUs (AMD EPYC).", "Our DFT code, RPA@r²SCAN dielectric matrix at one q-point with its ground state (6 atoms, 4 k-points, 1,068 empty bands, 150 eV screening cutoff): 7 s on 16 vCPUs (AMD EPYC).", "Our DFT code, DD-RSH-CAM single point (6 atoms, 196 k-points): 31 s on 16 vCPUs (AMD EPYC).", "Our DFT code, DD-RSH-CAM's screened stand-in single point with band energies, 2 runs (6 atoms, 196 k-points): 42 s (bands at 2 k-points) and 42 s (bands at 1 k-point) on 16 vCPUs (AMD EPYC).", "Our DFT code, r²SCAN single point (6 atoms, 108 k-points): 4 s on 4 vCPUs (AMD EPYC).", "Our DFT code, HSE06 single point with band energies (6 atoms, 196 k-points, bands at 2 k-points): 40 s on 16 vCPUs (AMD EPYC).", "Our DFT code, r²SCAN single point with band energies (6 atoms, 196 k-points, bands at 4 k-points): 6 s on 4 vCPUs (AMD EPYC).", "Our DFT code, r²SCAN DFPT Γ-point phonons, permittivity and Born charges with their ground state (6 atoms, 256 k-points, further k-points of its own for the field's response): 41 s on 16 vCPUs (AMD EPYC).", "pydefect, finite-size charge corrections, 8 runs: 2 to 3 s each on 4 vCPUs (AMD EPYC), summing to 19 s.", "Its runs, timed or not, include those on the perfect crystal, and the semilocal search for the defect's structures."]}}